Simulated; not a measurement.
{"formula": "V3Ni2Ir3", "space_group": "Immm", "property": "magnetic ground state among collinear orders", "method": {"name": "r²SCAN", "program": "dft", "known_error": "On metals of V to Ni other than oxides and halides in our tests, it told rightly whether a magnet has a net moment or is an antiferromagnet in 82 of 96, made strong magnets' net moments 14% too large on average, and gave moments to 13 of 22 that have no magnetic order. Its competing phases and elements may have used any of our builds. Put on one zero, their energies agreed within 0.13 meV per atom in nine of ten, but about one magnetic run in fifty ended in another state."}, "notes": ["The moments are spins alone, and a site's is that within a sphere whose radius is about 0.4 of its atom's shortest bond.", "A label such as V1 counts that element's sites, in the structure's order.", "The values with spin–orbit coupling rest on a further run, with no atom moved and the spins started along c. All the others leave it out.", "Plain r²SCAN's moments in the antiferromagnetic metals that we tested were about right where the measured ones are large, but 1 to 2 μB too high where those are about 2 μB or less. Plain r²SCAN also gives moments, small or large, to many metals that have no magnetic order."], "caution": "Some of these results are doubtful; see the notes after them.", "structure": {"cell": {"a": 3.589, "b": 3.763, "c": 15.271}, "sites": [["V", "2a", 0, 0, 0], ["V", "4j", 0.5, 0, 0.3667], ["Ni", "4i", 0, 0, 0.2514], ["Ir", "2c", 0.5, 0.5, 0], ["Ir", "4j", 0.5, 0, 0.1289]], "relaxed_in": "r²SCAN", "starting_structure": "a calculated one from the Alexandria database"}, "values": {"magnetic_order": "antiferromagnetic", "kind_of_order_is_decided_in_this_method": false, "net_moment_μB_per_formula_unit": 0.0, "site_moments_μB": {"V1": [0.96, -0.96], "V2": [0.55, -0.55]}, "with_spin_orbit": {"sizes_of_spin_moments_μB": {"V": {"from": 0.51, "to": 0.93}}}, "without_it_on_the_same_k_points": {"sizes_of_spin_moments_μB": {"V": {"from": 0.55, "to": 0.94}}}, "list_of_orders": [{"order": "the ground state's order (spins opposed in none of the V1–V2 pairs at 2.77 Å, none of the V1–V1 pairs at 3.59 Å, none at 3.76 Å, none of the V2–V2 pairs at 4.07 Å and all at 4.41 Å)", "energy_meV_per_magnetic_atom": -0.7}, {"order": "parallel spins", "energy_meV_per_magnetic_atom": 0}, {"order": "spins opposed in none of the V1–V2 pairs at 2.77 Å, all of the V1–V1 pairs at 3.59 Å, none at 3.76 Å, none of the V2–V2 pairs at 4.07 Å and half at 4.41 Å (0.2 to 0.9 μB on V)", "energy_meV_per_magnetic_atom": 3.4}]}, "ground_state": {"method": "r²SCAN", "program": "dft", "energy_above_hull_meV_per_atom": 70}, "notes_on_the_results": {"notes": ["By their coarse meshes of k-points, the list's energies can be several meV off.", "The magnetic order is undecided, since the lowest states are too close to rank with confidence. One of them has a net moment of 2.3 μB per formula unit, and the values are for another. Spins are parallel out to 4.07 Å, and opposed in all of the V2–V2 pairs at 4.41 Å and in none of the V1–V2 pairs at 4.53 Å. The spins form (001) layers 2.0 to 3.6 Å apart, three up and three down.", "This is the lowest state found from 13 collinear starts. The list's distances and energies, per V, are from rougher runs with fewer k-points, on the structure relaxed from parallel spins. With the full k-points, and relaxed only where that promised a gain, this state lies 0.9 meV per V below parallel spins. Relaxing this order promised next to no gain, so its structure is the one to which the parallel start relaxed. The list leaves out further states, from +3.7 up."]}}